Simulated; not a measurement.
{"material": "TiOs on β-Ga₂O₃(001)", "family": "contacts to zinc oxide and gallium oxide", "design": {"semiconductor": "beta-Ga2O3", "face": "(001)", "contact": "TiOs"}, "name": "TiOs on β-Ga₂O₃(001)", "semiconductor": "beta-Ga2O3", "semiconductor_face": "(001)", "contact": "TiOs", "contact_structure": "relaxed from COD 1537945", "contact_space_group": "Pm-3m", "spin": "none, so any magnetic order is left out", "terminating_element": null, "segregated_element": null, "method": "Periodic cells of alternating semiconductor and contact, each with two interfaces and its own orientation of the contact, which takes the strain. The learned potential PET-MAD chose each cell's endings and arrangement. The DFT code then relaxed all but the semiconductor's middle in r²SCAN (PAW, 480 eV). A barrier joins r²SCAN's Fermi level to the bulk's HSE06 band edges through the electrostatic potential in that middle. It and the interface energy are means of the cell's two interfaces. The interface energy is against the bulk semiconductor and the strained contact, whose strain energy is the learned potential's, at the chemical potentials given, which are in the middle of any range that is left free, and against the pure element for any added atoms. That with no reservoir has each cell at the potentials that favour it least, of those that the two crystals allow. A relaxation has settled once its forces are under 0.12 eV/Å and the next step promises under 0.03 eV, or once they are under 0.35 eV/Å and two steps have gained under 0.03 eV.", "check_against_measurements": {"summary": "This method failed its comparison with measurements on such contacts. Against published electron barriers of 28 contacts on ZnO and β-Ga₂O₃, it was 0.57 eV off (root mean square), and 0.28 eV too low on average. The difference between two contacts was 0.75 eV off, which is worse than the 0.25 eV of predicting none, as it makes barriers vary with the metal far more than measured ones do. Compounds and interface energies are unchecked. That comparison came before the search was made to favour stoichiometric faces, and a rerun of most of its cases was still worse than predicting none. The calculated gaps of ZnO and β-Ga₂O₃ are only 2.50 and 4.19 eV, against a measured 3.35 (as quoted in Allen's thesis, University of Canterbury, 2008) and 4.88 (as quoted by Mock et al., Physical Review B 96, 245205, 2017), so hole barriers are probably too low. So these values are this method's, and aren't known to be a real contact's.", "properties": {}}, "notes": ["every interface is clean and at 0 K; the search lets the outer 3 to 4 Å of each crystal mix, which for a reactive metal can take up most or all of the contact, as that may be only 11 Å thick", "the search is short and can miss the lowest arrangement, and the barriers have no image lowering or band bending", "the k-mesh is shifted to leave out the zone's centre, so states at a band's very edge aren't sampled; a negative barrier means that the Fermi level lies in the band, and its size is rough", "in choosing the cells, any more or less O than a stoichiometric face has was priced at whichever end of the semiconductor's range of chemical potentials favours it least"], "caution": "Some of these results are doubtful; see the notes after them.", "electron_barrier_eV": 0.11, "hole_barrier_eV": 4.07, "hse06_band_gap_eV": 4.19, "interface_energy_J_per_m2": -1.57, "interface_energy_with_no_reservoir_J_per_m2": 1.19, "values_are": "means over the cells", "cells_without_a_result": 0, "barrier_standard_error_eV": 0.27, "barrier_standard_error_is": "from the 0.27 eV by which such a contact's cells usually scatter", "chemical_potentials_against_the_elements_eV": {"Ga": -2.61, "O": -1.74, "Ti": -0.81, "Os": -0.81}, "cells": [{"contact_face": "(100)", "contact_strains_percent": [-0.5, -1.4], "area_angstrom2": 74.5, "formula": "Ga64O107Os32Ti40", "electron_barrier_eV": 0.11, "hole_barrier_eV": 4.07, "interface_energy_J_per_m2": -1.57, "rough_electron_barriers_at_the_semiconductors_upper_and_lower_faces_from_the_field_in_its_middle_eV": [0.06, 0.17], "k_mesh": [4, 2, 1], "largest_force_eV_per_angstrom": 0.055, "relaxation_settled": true, "thickest_mixed_layer_angstrom": 0.0, "contact_atoms": 72, "contact_atoms_over_3.6_angstrom_from_the_semiconductors": 40, "structure_from_the_learned_potential": {"lattice_angstrom": [[-6.077, 0.0, 0.0], [0.0, -12.256, 0.0], [1.61, -4.077, 38.329]], "species": ["Ti", "Ti", "Ti", "Ti", "Ti", "Ti", "Ti", "Ti", "Os", "Os", "Os", "Os", "Os", "Os", "Os", "Os", "Ti", "Ti", "Ti", "Ti", "Ti", "Ti", "Ti", "Ti", "O", "O", "O", "O", "O", "O", "O", "O", "O", "O", "Ga", "Ga", "Ga", "Ga", "O", "O", "O", "O", "Ga", "Ga", "Ga", "Ga", "O", "O", "O", "O", "O", "O", "O", "O", "Ga", "Ga", "Ga", "Ga", "O", "O", "O", "O", "Ga", "Ga", "Ga", "Ga", "O", "O", "O", "O", "O", "O", "O", "O", "Ga", "Ga", "Ga", "Ga", "O", "O", "O", "O", "Ga", "Ga", "Ga", "Ga", "O", "O", "O", "O", "O", "O", "O", "O", "Ga", "Ga", "Ga", "Ga", "O", "O", "O", "O", "Ga", "Ga", "Ga", "Ga", "O", "O", "O", "O", "O", "O", "O", "O", "Ga", "Ga", "Ga", "Ga", "O", "O", "O", "O", "Ga", "Ga", "Ga", "Ga", "O", "O", "O", "O", "O", "O", "O", "O", "Ga", "Ga", "Ga", "Ga", "O", "O", "O", "O", "Ga", "Ga", "Ga", "Ga", "O", "O", "O", "O", "O", "O", "O", "O", "Ga", "Ga", "Ga", "Ga", "O", "O", "O", "O", "Ga", "Ga", "Ga", "Ga", "O", "O", "O", "O", "O", "O", "O", "O", "Ga", "Ga", "Ga", "Ga", "O", "O", "O", "O", "Ga", "Ga", "Ga", "Ga", "O", "O", "O", "O", "O", "O", "O", "O", "O", "Ti", "Ti", "Ti", "Ti", "Ti", "Ti", "Ti", "Ti", "Os", "Os", "Os", "Os", "Os", "Os", "Os", "Os", "Ti", "Ti", "Ti", "Ti", "Ti", "Ti", "Ti", "Ti", "Os", "Os", "Os", "Os", "Os", "Os", "Os", "Os", "Ti", "Ti", "Ti", "Ti", "Ti", "Ti", "Ti", "Ti", "Os", "Os", "Os", "Os", "Os", "Os", "Os", "Os"], "cartesian_positions_angstrom": [[-0.711, -5.453, -16.075], [-0.788, -11.584, -16.079], [-3.845, -11.581, -16.077], [-3.769, -5.455, -16.076], [-3.853, -2.383, -16.049], [-0.797, -2.38, -16.048], [-0.702, -8.511, -16.048], [-3.759, -8.509, -16.048], [-2.267, -10.068, -14.62], [-2.29, -3.937, -14.617], [-5.441, -0.84, -14.51], [-5.196, -6.969, -14.508], [-2.377, -0.809, -14.498], [-2.182, -6.935, -14.496], [-5.326, -10.108, -14.48], [-5.308, -3.979, -14.477], [-1.249, -2.389, -12.848], [-4.34, -2.326, -12.85], [-3.301, -8.516, -12.848], [-0.209, -8.46, -12.846], [-4.058, -11.628, -12.784], [-0.502, -5.505, -12.782], [-3.502, -5.504, -12.76], [-1.057, -11.633, -12.758], [-2.586, -10.414, -12.564], [-1.97, -4.286, -12.561], [-1.683, -8.279, -11.642], [-2.87, -2.152, -11.641], [-4.764, -8.429, -11.62], [-5.864, -2.301, -11.619], [-4.48, -11.99, -10.928], [-0.082, -5.864, -10.924], [-3.183, -5.976, -10.886], [-1.379, -12.104, -10.886], [-1.555, -8.978, -9.967], [-3.003, -2.852, -9.967], [-4.595, -9.032, -9.902], [-6.039, -2.903, -9.902], [-0.052, -9.988, -9.841], [-4.506, -3.86, -9.839], [-1.505, -3.849, -9.795], [-3.052, -9.977, -9.797], [-2.959, -11.874, -9.629], [-1.604, -5.746, -9.629], [-4.627, -5.751, -9.595], [-6.012, -11.879, -9.593], [-1.531, -7.536, -8.845], [-3.029, -1.41, -8.845], [-6.048, -1.429, -8.829], [-4.588, -7.558, -8.829], [-4.555, -11.646, -8.179], [-0.004, -5.518, -8.177], [-3.047, -5.531, -8.167], [-1.509, -11.658, -8.168], [-4.55, -1.238, -7.384], [-0.008, -7.365, -7.384], [-1.512, -1.237, -7.376], [-3.046, -7.365, -7.376], [-4.554, -3.176, -7.169], [-0.004, -9.305, -7.171], [-1.515, -3.171, -7.156], [-3.043, -9.299, -7.157], [-3.035, -4.19, -6.824], [-1.523, -10.318, -6.824], [-6.074, -4.19, -6.818], [-4.561, -10.318, -6.819], [-4.565, -7.018, -6.263], [-3.036, -0.892, -6.265], [-1.522, -7.02, -6.265], [0.007, -0.889, -6.263], [-4.559, -10.77, -5.058], [-3.038, -4.639, -5.06], [-1.52, -10.766, -5.061], [0.0, -4.642, -5.058], [-4.557, -7.505, -4.484], [-3.038, -1.377, -4.484], [-1.519, -7.505, -4.484], [0.0, -1.377, -4.484], [-4.557, -2.371, -4.196], [-3.038, -8.498, -4.196], [-1.519, -2.371, -4.196], [0.0, -8.498, -4.196], [-4.557, -4.28, -3.866], [-3.038, -10.408, -3.866], [-1.519, -4.28, -3.866], [0.0, -10.408, -3.866], [-4.557, -6.171, -3.178], [-3.038, -0.043, -3.178], [-1.519, -6.171, -3.178], [0.0, -0.043, -3.178], [-4.557, -10.242, -2.462], [-3.038, -4.115, -2.462], [-1.519, -10.242, -2.462], [0.0, -4.115, -2.462], [-4.557, -12.133, -1.775], [-3.038, -6.005, -1.775], [-1.519, -12.133, -1.775], [0.0, -6.005, -1.775], [-4.557, -1.787, -1.445], [-3.038, -7.915, -1.445], [-1.519, -1.787, -1.445], [0.0, -7.915, -1.445], [-4.557, -8.908, -1.156], [-3.038, -2.78, -1.156], [-1.519, -8.908, -1.156], [0.0, -2.78, -1.156], [-4.557, -5.652, -0.616], [-3.038, -11.78, -0.616], [-1.519, -5.652, -0.616], [0.0, -11.78, -0.616], [-4.557, -9.376, 0.616], [-3.038, -3.248, 0.616], [-1.519, -9.376, 0.616], [0.0, -3.248, 0.616], [-4.557, -6.119, 1.156], [-3.038, -12.247, 1.156], [-1.519, -6.119, 1.156], [0.0, -12.247, 1.156], [-4.557, -0.985, 1.445], [-3.038, -7.113, 1.445], [-1.519, -0.985, 1.445], [0.0, -7.113, 1.445], [-4.557, -2.894, 1.775], [-3.038, -9.022, 1.775], [-1.519, -2.894, 1.775], [0.0, -9.022, 1.775], [-4.557, -4.785, 2.462], [-3.038, -10.913, 2.462], [-1.519, -4.785, 2.462], [0.0, -10.913, 2.462], [-4.557, -8.857, 3.178], [-3.038, -2.729, 3.178], [-1.519, -8.857, 3.178], [0.0, -2.729, 3.178], [-4.557, -10.747, 3.866], [-3.038, -4.619, 3.866], [-1.519, -10.747, 3.866], [0.0, -4.619, 3.866], [-4.557, -0.401, 4.196], [-3.038, -6.529, 4.196], [-1.519, -0.401, 4.196], [0.0, -6.529, 4.196], [-4.557, -7.522, 4.484], [-3.038, -1.394, 4.484], [-1.519, -7.522, 4.484], [0.0, -1.394, 4.484], [-4.557, -4.263, 5.063], [-3.037, -10.38, 5.06], [-1.52, -4.267, 5.066], [-0.0, -10.378, 5.059], [-4.555, -8.002, 6.27], [-3.04, -1.889, 6.259], [-1.519, -8.002, 6.269], [-0.0, -1.887, 6.263], [-4.556, -4.711, 6.824], [-3.036, -10.835, 6.82], [-6.075, -10.832, 6.82], [-1.518, -4.714, 6.828], [-4.558, -11.855, 7.141], [-1.516, -11.856, 7.148], [-6.074, -5.731, 7.169], [-3.04, -5.726, 7.195], [-1.523, -1.535, 7.37], [-4.56, -1.533, 7.375], [-6.074, -7.664, 7.384], [-3.034, -7.666, 7.386], [-1.518, -3.37, 8.168], [-4.551, -3.377, 8.176], [-3.035, -9.499, 8.177], [0.002, -9.495, 8.175], [-3.056, -1.342, 8.819], [-0.003, -1.355, 8.833], [-4.541, -7.486, 8.858], [-1.507, -7.49, 8.858], [-3.084, -3.138, 9.594], [-0.059, -3.143, 9.622], [-4.499, -9.288, 9.624], [-1.46, -9.288, 9.624], [-4.597, -11.176, 9.762], [-1.554, -11.176, 9.775], [-6.023, -5.04, 9.802], [-2.958, -5.028, 9.872], [-4.486, -5.996, 9.91], [-3.079, -12.14, 9.91], [-0.039, -12.145, 9.916], [-1.447, -6.035, 9.964], [-1.631, -2.887, 10.877], [-4.619, -2.981, 10.91], [-5.98, -9.2, 10.952], [-2.95, -9.204, 10.952], [-4.29, -6.648, 11.608], [-1.268, -6.748, 11.629], [-3.271, -0.409, 11.633], [-0.219, -0.426, 11.637], [-0.39, -4.578, 12.551], [-1.919, -3.347, 12.758], [-4.994, -3.342, 12.773], [-2.404, -9.488, 12.815], [-5.451, -9.48, 12.816], [-2.744, -6.55, 12.827], [-5.732, -6.459, 12.844], [-1.768, -0.35, 12.85], [-4.798, -0.336, 12.859], [-3.705, -4.885, 14.45], [-0.644, -11.018, 14.461], [-3.681, -11.008, 14.465], [-0.572, -1.905, 14.472], [-3.797, -8.039, 14.482], [-0.747, -8.038, 14.487], [-3.599, -1.878, 14.49], [-0.684, -4.906, 14.612], [-2.137, -0.324, 16.019], [-5.171, -0.322, 16.019], [-2.237, -6.464, 16.032], [-5.259, -6.468, 16.035], [-5.181, -3.383, 16.054], [-5.256, -9.533, 16.054], [-2.214, -9.535, 16.054], [-2.168, -3.383, 16.057], [-3.672, -1.858, 17.598], [-3.69, -11.062, 17.591], [-3.737, -7.997, 17.597], [-3.718, -4.933, 17.59], [-0.633, -1.858, 17.593], [-0.652, -11.061, 17.593], [-0.699, -7.993, 17.599], [-0.682, -4.934, 17.596], [-2.161, -0.334, 19.154], [-2.185, -9.525, 19.155], [-2.208, -6.461, 19.155], [-2.187, -3.396, 19.153], [-5.202, -0.334, 19.154], [-5.224, -9.525, 19.155], [-5.25, -6.461, 19.156], [-5.228, -3.397, 19.152], [-3.694, -1.865, 20.714], [-3.67, -11.062, 20.706], [-3.717, -7.994, 20.715], [-3.74, -4.934, 20.705], [-0.652, -1.864, 20.71], [-0.629, -11.064, 20.714], [-0.681, -7.992, 20.714], [-0.704, -4.936, 20.71]]}, "structure_relaxed_in_r2scan": {"lattice_angstrom": [[-6.077, 0.0, 0.0], [0.0, -12.256, 0.0], [1.61, -4.062, 38.287]], "species": ["Ti", "Ti", "Ti", "Ti", "Ti", "Ti", "Ti", "Ti", "Os", "Os", "Os", "Os", "Os", "Os", "Os", "Os", "Ti", "Ti", "Ti", "Ti", "Ti", "Ti", "Ti", "Ti", "O", "O", "O", "O", "O", "O", "O", "O", "O", "O", "Ga", "Ga", "Ga", "Ga", "O", "O", "O", "O", "Ga", "Ga", "Ga", "Ga", "O", "O", "O", "O", "O", "O", "O", "O", "Ga", "Ga", "Ga", "Ga", "O", "O", "O", "O", "Ga", "Ga", "Ga", "Ga", "O", "O", "O", "O", "O", "O", "O", "O", "Ga", "Ga", "Ga", "Ga", "O", "O", "O", "O", "Ga", "Ga", "Ga", "Ga", "O", "O", "O", "O", "O", "O", "O", "O", "Ga", "Ga", "Ga", "Ga", "O", "O", "O", "O", "Ga", "Ga", "Ga", "Ga", "O", "O", "O", "O", "O", "O", "O", "O", "Ga", "Ga", "Ga", "Ga", "O", "O", "O", "O", "Ga", "Ga", "Ga", "Ga", "O", "O", "O", "O", "O", "O", "O", "O", "Ga", "Ga", "Ga", "Ga", "O", "O", "O", "O", "Ga", "Ga", "Ga", "Ga", "O", "O", "O", "O", "O", "O", "O", "O", "Ga", "Ga", "Ga", "Ga", "O", "O", "O", "O", "Ga", "Ga", "Ga", "Ga", "O", "O", "O", "O", "O", "O", "O", "O", "Ga", "Ga", "Ga", "Ga", "O", "O", "O", "O", "Ga", "Ga", "Ga", "Ga", "O", "O", "O", "O", "O", "O", "O", "O", "O", "Ti", "Ti", "Ti", "Ti", "Ti", "Ti", "Ti", "Ti", "Os", "Os", "Os", "Os", "Os", "Os", "Os", "Os", "Ti", "Ti", "Ti", "Ti", "Ti", "Ti", "Ti", "Ti", "Os", "Os", "Os", "Os", "Os", "Os", "Os", "Os", "Ti", "Ti", "Ti", "Ti", "Ti", "Ti", "Ti", "Ti", "Os", "Os", "Os", "Os", "Os", "Os", "Os", "Os"], "cartesian_positions_angstrom": [[-0.724, -5.461, -16.056], [-0.782, -11.598, -16.061], [-3.833, -11.59, -16.057], [-3.776, -5.47, -16.058], [-3.84, -2.402, -16.019], [-0.796, -2.399, -16.036], [-0.717, -8.53, -16.015], [-3.761, -8.526, -16.035], [-2.275, -10.087, -14.599], [-2.283, -3.958, -14.598], [-5.413, -0.856, -14.481], [-5.22, -6.984, -14.478], [-2.342, -0.825, -14.48], [-2.215, -6.952, -14.478], [-5.323, -10.102, -14.43], [-5.31, -3.973, -14.431], [-1.22, -2.408, -12.806], [-4.33, -2.297, -12.8], [-3.338, -8.537, -12.807], [-0.225, -8.426, -12.798], [-4.025, -11.617, -12.828], [-0.532, -5.489, -12.827], [-3.534, -5.511, -12.793], [-1.023, -11.64, -12.795], [-2.535, -10.409, -12.535], [-2.021, -4.28, -12.534], [-1.72, -8.262, -11.602], [-2.837, -2.134, -11.601], [-4.789, -8.387, -11.563], [-5.844, -2.259, -11.564], [-4.422, -11.975, -10.895], [-0.134, -5.848, -10.894], [-3.232, -5.956, -10.852], [-1.324, -12.085, -10.853], [-1.535, -8.981, -9.951], [-3.022, -2.853, -9.951], [-4.571, -9.03, -9.879], [-6.062, -2.901, -9.88], [-0.029, -9.972, -9.753], [-4.528, -3.844, -9.752], [-1.525, -3.841, -9.723], [-3.032, -9.97, -9.724], [-2.892, -11.878, -9.679], [-1.664, -5.75, -9.678], [-4.689, -5.747, -9.62], [-5.945, -11.875, -9.62], [-1.536, -7.528, -8.816], [-3.021, -1.399, -8.816], [-6.042, -1.423, -8.791], [-4.591, -7.551, -8.791], [-4.568, -11.639, -8.127], [0.011, -5.51, -8.127], [-3.042, -5.52, -8.127], [-1.515, -11.65, -8.127], [-4.542, -1.212, -7.386], [-0.015, -7.34, -7.386], [-1.506, -1.212, -7.383], [-3.052, -7.339, -7.384], [-4.542, -3.149, -7.092], [-0.016, -9.277, -7.092], [-1.504, -3.147, -7.087], [-3.054, -9.275, -7.086], [-3.023, -4.177, -6.826], [-1.535, -10.305, -6.826], [-6.06, -4.174, -6.816], [-4.574, -10.302, -6.816], [-4.567, -7.006, -6.238], [-3.03, -0.877, -6.241], [-1.528, -7.006, -6.241], [0.01, -0.878, -6.238], [-4.559, -10.753, -5.033], [-3.036, -4.623, -5.037], [-1.521, -10.75, -5.037], [0.002, -4.626, -5.033], [-4.557, -7.505, -4.484], [-3.038, -1.377, -4.484], [-1.519, -7.505, -4.484], [0.0, -1.377, -4.484], [-4.557, -2.371, -4.196], [-3.038, -8.498, -4.196], [-1.519, -2.371, -4.196], [0.0, -8.498, -4.196], [-4.557, -4.28, -3.866], [-3.038, -10.408, -3.866], [-1.519, -4.28, -3.866], [0.0, -10.408, -3.866], [-4.557, -6.171, -3.178], [-3.038, -0.043, -3.178], [-1.519, -6.171, -3.178], [0.0, -0.043, -3.178], [-4.557, -10.242, -2.462], [-3.038, -4.115, -2.462], [-1.519, -10.242, -2.462], [0.0, -4.115, -2.462], [-4.557, -12.133, -1.775], [-3.038, -6.005, -1.775], [-1.519, -12.133, -1.775], [0.0, -6.005, -1.775], [-4.557, -1.787, -1.445], [-3.038, -7.915, -1.445], [-1.519, -1.787, -1.445], [0.0, -7.915, -1.445], [-4.557, -8.908, -1.156], [-3.038, -2.78, -1.156], [-1.519, -8.908, -1.156], [0.0, -2.78, -1.156], [-4.557, -5.652, -0.616], [-3.038, -11.78, -0.616], [-1.519, -5.652, -0.616], [0.0, -11.78, -0.616], [-4.557, -9.376, 0.616], [-3.038, -3.248, 0.616], [-1.519, -9.376, 0.616], [0.0, -3.248, 0.616], [-4.557, -6.119, 1.156], [-3.038, -12.247, 1.156], [-1.519, -6.119, 1.156], [0.0, -12.247, 1.156], [-4.557, -0.985, 1.445], [-3.038, -7.113, 1.445], [-1.519, -0.985, 1.445], [0.0, -7.113, 1.445], [-4.557, -2.894, 1.775], [-3.038, -9.022, 1.775], [-1.519, -2.894, 1.775], [0.0, -9.022, 1.775], [-4.557, -4.785, 2.462], [-3.038, -10.913, 2.462], [-1.519, -4.785, 2.462], [0.0, -10.913, 2.462], [-4.557, -8.857, 3.178], [-3.038, -2.729, 3.178], [-1.519, -8.857, 3.178], [0.0, -2.729, 3.178], [-4.557, -10.747, 3.866], [-3.038, -4.619, 3.866], [-1.519, -10.747, 3.866], [0.0, -4.619, 3.866], [-4.557, -0.401, 4.196], [-3.038, -6.529, 4.196], [-1.519, -0.401, 4.196], [0.0, -6.529, 4.196], [-4.557, -7.522, 4.484], [-3.038, -1.394, 4.484], [-1.519, -7.522, 4.484], [0.0, -1.394, 4.484], [-4.556, -4.281, 5.038], [-3.039, -10.397, 5.034], [-1.519, -4.285, 5.041], [-0.002, -10.396, 5.034], [-4.55, -8.011, 6.245], [-3.043, -1.901, 6.235], [-1.514, -8.012, 6.244], [-0.004, -1.902, 6.239], [-4.547, -4.724, 6.822], [-3.048, -10.852, 6.817], [-6.086, -10.849, 6.819], [-1.509, -4.725, 6.83], [-4.568, -11.883, 7.062], [-1.528, -11.883, 7.069], [-6.065, -5.754, 7.097], [-3.03, -5.751, 7.115], [-1.528, -1.562, 7.379], [-4.566, -1.561, 7.38], [-6.067, -7.687, 7.388], [-3.026, -7.689, 7.39], [-1.515, -3.381, 8.132], [-4.542, -3.387, 8.132], [-3.041, -9.507, 8.126], [-0.001, -9.504, 8.126], [-3.062, -1.349, 8.784], [-0.011, -1.368, 8.805], [-4.535, -7.498, 8.826], [-1.498, -7.499, 8.829], [-3.148, -3.14, 9.628], [-0.12, -3.143, 9.672], [-4.439, -9.297, 9.646], [-1.398, -9.292, 9.653], [-4.574, -11.189, 9.67], [-1.528, -11.187, 9.68], [-6.044, -5.051, 9.736], [-2.986, -5.044, 9.79], [-4.513, -6.006, 9.902], [-3.053, -12.136, 9.884], [-0.014, -12.146, 9.898], [-1.471, -6.035, 9.953], [-1.682, -2.904, 10.849], [-4.675, -2.996, 10.884], [-5.929, -9.22, 10.909], [-2.898, -9.222, 10.912], [-4.274, -6.697, 11.567], [-1.252, -6.767, 11.593], [-3.281, -0.4, 11.591], [-0.236, -0.423, 11.603], [-0.435, -4.589, 12.524], [-1.95, -3.347, 12.804], [-5.025, -3.359, 12.825], [-2.396, -9.503, 12.836], [-5.442, -9.495, 12.832], [-2.734, -6.566, 12.798], [-5.71, -6.453, 12.808], [-1.785, -0.352, 12.826], [-4.806, -0.363, 12.827], [-3.709, -4.89, 14.42], [-0.66, -11.014, 14.44], [-3.696, -11.011, 14.439], [-0.602, -1.901, 14.472], [-3.782, -8.029, 14.475], [-0.726, -8.03, 14.468], [-3.626, -1.875, 14.47], [-0.677, -4.896, 14.593], [-2.149, -0.322, 16.011], [-5.183, -0.326, 16.009], [-2.226, -6.458, 16.006], [-5.262, -6.466, 16.021], [-5.195, -3.394, 16.045], [-5.253, -9.532, 16.045], [-2.211, -9.532, 16.047], [-2.173, -3.386, 16.05], [-3.681, -1.857, 17.594], [-3.696, -11.062, 17.579], [-3.734, -7.995, 17.589], [-3.716, -4.933, 17.577], [-0.642, -1.856, 17.583], [-0.658, -11.06, 17.584], [-0.697, -7.991, 17.585], [-0.679, -4.932, 17.594], [-2.172, -0.332, 19.137], [-2.188, -9.525, 19.139], [-2.203, -6.46, 19.136], [-2.186, -3.394, 19.137], [-5.209, -0.333, 19.141], [-5.228, -9.524, 19.139], [-5.242, -6.461, 19.136], [-5.229, -3.397, 19.135], [-3.699, -1.858, 20.697], [-3.679, -11.057, 20.681], [-3.714, -7.988, 20.696], [-3.734, -4.93, 20.677], [-0.659, -1.862, 20.682], [-0.64, -11.062, 20.693], [-0.678, -7.989, 20.682], [-0.697, -4.934, 20.69]]}}], "notes_on_the_results": {"notes": ["in cell 1 the two interfaces together hold much more O than the semiconductor's formula gives, as the search could add and remove atoms; a real contact with less O to draw on could have another barrier", "at electron barriers under 0.31 eV the Fermi level is inside r²SCAN's own conduction band, whose electrons may hold the barrier up", "a negative interface energy may mean that the two crystals gain by reacting, or may come from where a free chemical potential was put in its range. The barrier is that of the arrangements found, and another search could give a different one", "the search could add or remove atoms at the chemical potentials given, as if from a reservoir, and the interface energy includes what that gained; had the two crystals been their only source, with pure elements left over, the same cells would give 1.19 J/m², or less if those elements reacted in turn", "the valence edge is the highest level on the k-mesh, without spin–orbit coupling, so the gap and the hole barrier may be a little over this method's converged values"]}, "run_times": ["structure search with the learned potential PET-MAD, 4 runs (176 to 243 atoms): 794 to 1,161 s each on 16 vCPUs (AMD EPYC).", "r²SCAN relaxation (243 atoms): 1,114 s on 16 vCPUs (Intel Xeon).", "r²SCAN single point (243 atoms): 1,754 s on 16 vCPUs (Intel Xeon)."]}